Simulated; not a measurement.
{"formula": "LaMgSb3", "space_group": "Pbcm", "property": "orbital make-up of the electronic states", "method": {"name": "r²SCAN+rVV10, with Löwdin's projections of the states", "program": "our DFT code", "known_error": "In our tests on 61 crystals, our DFT code and VASP agreed within 0.05 eV on a centre and 1 point on a share nine times in ten, but another choice of orbitals often changes a share by 10 to 60% of itself, and typically moves a centre by 0.1 eV, or by 0.3 for an early metal's d and 0.7 for a metal's p."}, "notes": ["Our DFT code projects the states on free atoms' orbitals, made orthogonal by Löwdin's method, and our own script averages over energy, so counts and shares are approximate.", "A shell's centre is the mean energy of the middle 80% of its filled states, over all its element's atoms, and its marks are the means around their 10% and 90% points. Its count includes its share of the bonds, so a formally empty shell has one too.", "Energies are from the Fermi level, and states are counted down to −12 eV, or −17 for La 5d, Sb 5s and Sb 5p. A shell may have gaps between its marks, so its centre is a mean and needn't be a level. Weight in a distant band can pull a mark far out, and the centre too.", "Densities of states are of both spins, and are converged to about 5%, except beside narrow peaks and in dips. Those at the Fermi level are averaged over about 0.1 eV, so beside a steep edge they take in its tail.", "The rest of the states lies in shells that aren't named, such as most elements' outer s, or in no orbital, as between the atoms. Most metals' empty p shells aren't projected on, so their neighbours' counts and shares take in part of that weight.", "The d shell of La is wide enough to take in part of the neighbours' states, so its weight in the filled states and at the Fermi level can be too high.", "The f shell of La is empty in the free atom, so its count is mixed in from other states, and its weight in the filled states and at the Fermi level depends much on the projection.", "These states are calculated without spin–orbit coupling, which would split Sb 5p."], "values": {"filled_shells": {"La 5d": {"electrons_per_atom": 2.2, "centre_eV": null, "lower_mark_eV": null, "upper_mark_eV": -1.0}, "La 4f": {"electrons_per_atom": 0.2, "centre_eV": -1.63, "lower_mark_eV": -4.8, "upper_mark_eV": -0.3}, "Sb 5s": {"electrons_per_atom": 1.7, "centre_eV": -9.39, "lower_mark_eV": -11.0, "upper_mark_eV": -5.8}, "Sb 5p": {"electrons_per_atom": 3.7, "centre_eV": -2.74, "lower_mark_eV": -5.5, "upper_mark_eV": -0.9}}, "states_at_the_fermi_level_per_eV_per_atom": 0.32, "mean_states_per_eV_per_atom_in_ranges_from_the_fermi_level": {"−1.5 to 0 eV": 0.44, "−0.3 to 0 eV": 0.29, "0 to 0.3 eV": 0.27, "0 to 1.5 eV": 0.48}, "shares_at_the_fermi_level_percent": {"Sb 5p": 69, "La 5d": 13, "La 4f": 5, "Sb 5s": 3, "the rest": 10}, "states_at_the_fermi_level_per_eV_per_atom_of_its_element": {"La 5d": 0.2, "La 4f": 0.085, "Sb 5s": 0.018, "Sb 5p": 0.36}}, "structure": {"cell": {"a": 13.48, "b": 6.131, "c": 6.727}, "sites": [["La", "4d", 0.1845, -0.0016, 0.25], ["Mg", "4c", 0.5929, 0.25, 0], ["Sb", "4c", 0.9993, 0.25, 0], ["Sb", "4d", 0.2687, 0.4872, 0.25], ["Sb", "4d", 0.4209, 0.1545, 0.25]], "relaxed_in": "r²SCAN+rVV10", "starting_structure": "a calculated one from the Alexandria database"}, "ground_state": {"method": "r²SCAN+rVV10", "program": "our DFT code", "energy_above_hull_meV_per_atom": 63, "magnetic_order": "none"}, "notes_on_the_results": {"notes": ["Part of La 5d lies far down, among the s bands, which pull its lower mark down to −8.5 eV, and can pull its centre too, which comes out at −2.86 eV, so neither is given as a value.", "Within 1.5 eV of the Fermi level the density of states, per eV and atom and averaged over about 0.1 eV, is highest (0.81) at −1.40 eV. Within 1.5 eV of the Fermi level it is lowest (0.23) at −0.65 eV."]}, "run_times": {"this_property": ["Our DFT code, r²SCAN+rVV10 single point with density of states (20 atoms, 108 k-points, 550-point k-mesh for the density of states): 93 s on 16 vCPUs (Intel Xeon)."]}}